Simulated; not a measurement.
{"formula": "MnPd5Si", "space_group": "P4/mmm", "property": "relaxed structure and formation energy", "method": {"name": "r²SCAN", "program": "dft", "known_error": "On magnetic metals in our tests, it missed measured formation enthalpies by 0.08 eV per atom and volumes by 2% on average. Its competing phases and elements may have used any of our builds. Put on one zero, their energies agreed within 0.13 meV per atom in nine of ten, but about one magnetic run in fifty ended in another state."}, "notes": ["A learned potential took the relaxation's first steps, and DFT finished it. No distortion of lower symmetry was looked for, except any that an order of spins or orbitals brings, so the crystal may be unstable against one.", "The hull is built from a list of measured and predicted phases of these elements, in the same method. Most of those were relaxed by a learned potential and then loosely by DFT, which in a few left the potential's cell as it was.", "In our tests the cohesive energies of 22 transition metals missed by 0.4 eV per atom on average, and a compound carries its elements' errors in proportion.", "The states at the Fermi level are averaged over about 0.1 eV.", "A label such as Pd1 counts that element's sites, in the structure's order.", "Our list of phases has no other structure of this formula, so none was compared.", "r²SCAN can give a metal moments that are too large, or that the real one lacks, and can choose the wrong order."], "caution": "Some of these results are doubtful; see the notes after them.", "values": {"formation_energy_eV_per_atom": -0.539, "energy_above_hull_meV_per_atom": 3, "cohesive_energy_eV_per_atom": 4.6, "band_gap_eV": 0.0, "states_at_fermi_level_per_eV_per_atom": 0.25, "unenhanced_sommerfeld_coefficient_mJ_per_K2_per_mol_of_atoms": 0.59, "density_g_per_cm3": 9.71, "volume_Å3_per_atom": 15.02, "magnetic_order": "antiferromagnetic", "kind_of_order_is_decided_in_this_method": false, "net_moment_μB_per_formula_unit": 0.0, "dimensions_of_bonding": 3, "is_polar": false, "nearest_neighbours_Å": {"Pd–Si": 2.43, "Mn–Pd": 2.78}, "neighbours": {"Mn": "12 Pd (4 at 2.78 and 8 at 2.79 Å) [cuboctahedron]", "Pd1": "4 Mn at 2.78 Å and 8 Pd at 2.79 Å [cuboctahedron]", "Pd2": "2 Si at 2.43 Å (108° apart), 7 Pd (4 at 2.78, 2 at 2.79 and 1 at 2.84 Å) and 2 Mn at 2.79 Å", "Si": "8 Pd at 2.43 Å [cube]"}, "shortest_distances_of_other_pairs_Å": {"Mn–Mn": 3.93, "Si–Si": 3.93}, "lowest_mixture_of_other_formulas": [{"formula": "Pd3Si", "space_group": "Pnma", "share_of_atoms": 0.571, "formation_energy_eV_per_atom": -0.608, "structure_is_from": "the Materials Project"}, {"formula": "MnPd2", "space_group": "Pnma", "share_of_atoms": 0.429, "formation_energy_eV_per_atom": -0.454, "structure_is_from": "the Materials Project"}], "energy_above_that_mixture_meV_per_atom": 3}, "structure": {"cell": {"a": 3.931, "c": 6.806}, "sites": [["Mn", "1a", 0, 0, 0], ["Pd", "1c", 0.5, 0.5, 0], ["Pd", "4i", 0, 0.5, 0.2911], ["Si", "1d", 0.5, 0.5, 0.5]], "relaxed_in": "r²SCAN", "before_relaxation": {"source": "a calculated one from the Alexandria database", "space_group": "P4/mmm", "cell": {"a": 3.956, "c": 6.864}, "sites": [["Mn", "1a", 0, 0, 0], ["Pd", "1c", 0.5, 0.5, 0], ["Pd", "4i", 0, 0.5, 0.2904], ["Si", "1d", 0.5, 0.5, 0.5]]}}, "notes_on_the_results": {"notes": ["The formation energy is relative to antiferromagnetic δ-Mn (lower in r²SCAN than its usual form), fcc Pd (ferromagnetic in r²SCAN, unlike the real metal; the moments lower that metal by about 10 meV per Pd atom) and diamond Si.", "The relaxed crystal is itself among the listed phases, one from Alexandria.", "The magnetic order is undecided, since the lowest states are too close to rank with confidence.", "Its electrons could fill whole bands, but these overlap the next by at least 1.13 eV."]}, "run_times": {"relaxation_and_ground_state": ["The learned potential PET-OMat, first guess at the structure, which DFT may not use (7 atoms): 7 s on 4 vCPUs (Intel Xeon).", "r²SCAN single point, 7 runs (spin-polarised): from 5 s (7 atoms, 96 k-points) to 2.1 min (28 atoms, 98 k-points, light settings) on 4 vCPUs, summing to 4.3 min.", "r²SCAN single point (28 atoms, 242 k-points, spin-polarised): 37 s on 16 vCPUs (AMD EPYC).", "r²SCAN relaxation, 2 runs (spin-polarised): 8 s (7 atoms, 384 k-points, 6 steps) and 23 s (14 atoms, 484 k-points, 7 steps) on 16 vCPUs.", "r²SCAN relaxation (28 atoms, 242 k-points, spin-polarised, 5 steps): 5 s on one H100 GPU.", "r²SCAN single point, 6 runs (spin-polarised, light settings): from 9 s (7 atoms, 294 k-points) to 21 s (14 atoms, 150 k-points) on 4 vCPUs, summing to 85 s.", "r²SCAN single point (14 atoms, 192 k-points, spin-polarised, light settings): 16 s on 16 vCPUs (AMD EPYC).", "r²SCAN single point with band energies (28 atoms, 242 k-points, bands at 77 k-points, spin-polarised): 49 s on 16 vCPUs (AMD EPYC).", "Together these used 59 vCPU-minutes and 5 s of an H100."]}}